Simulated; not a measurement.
{"formula": "RbK2HoV2O8", "space_group": "P-3m1", "property": "relaxed structure and formation energy", "method": {"name": "r²SCAN", "program": "our DFT code", "known_error": "On compounds of trivalent lanthanides with 4f in the core in our tests, it missed measured volumes by 1.5% and five formation enthalpies by 0.1 eV per atom on average. Its competing phases and elements may have used any of our builds. Put on one zero, their energies agreed within 0.13 meV per atom in nine of ten, but about one magnetic run in fifty ended in another state."}, "notes": ["A learned potential took the relaxation's first steps, and DFT finished it. No distortion of lower symmetry was looked for, except any that an order of spins or orbitals brings, so the crystal may be unstable against one.", "The hull is built from a list of measured and predicted phases of these elements, in the same method. Most of those were relaxed by a learned potential and then loosely by DFT, which in a few left the potential's cell as it was.", "A label such as O1 counts that element's sites, in the structure's order.", "Our list of phases has no other structure of this formula, so none was compared.", "Ho is calculated as trivalent, with its 4f electrons held in the core, so their moment and levels are left out. Its PAW file is pslibrary's, regenerated with an added f projector that was set by agreement with VASP.", "Holding 4f in the core leaves false steps in formation energy from one lanthanide to the next. In our tests against measurement, and relative to La₂O₃, the sesquioxides in plain r²SCAN are bound too weakly by 0.4 eV for each Pr, 0.25 for Nd and 0.1 for Sm, and too strongly by up to 0.1 for Tb to Er and 0.2 for Tm. Gd's and Lu's, with 4f in the valence, are 0.15 and 0.2 too weak on that scale. The steps are smaller in alloys. The energy above the hull mostly cancels these steps. A frozen 4f shell overstates the lanthanides' contraction. In our r²SCAN tests against measured cells, insulators' volumes were typically 2% too large with Pr or Nd and 1 to 2% too small with Dy to Tm, against 0.5% too large with Y, La or Lu.", "The gap in r²SCAN is usually too narrow, but the 4f levels that are left out, above all Pr's and Tb's, can really lie inside a wide gap, and make the real one narrower still."], "values": {"formation_energy_eV_per_atom": -2.821, "energy_above_hull_meV_per_atom": 0, "band_gap_eV": 3.8, "gap_is_direct": false, "least_direct_gap_eV": 3.91, "density_g_per_cm3": 4.01, "volume_Å3_per_atom": 16.52, "magnetic_order_without_4f_moments": "none", "dimensions_of_bonding": 3, "is_polar": false, "nearest_neighbours_Å": {"V–O": 1.65, "Ho–O": 2.23, "K–O": 2.6, "Rb–O": 3.07}, "neighbours": {"Rb": "12 O (6 at 3.07 and 6 at 3.43 Å)", "K": "10 O (1 at 2.60, 6 at 2.96 and 3 at 3.20 Å)", "Ho": "6 O at 2.23 Å [HoO₆ octahedron]", "V": "4 O (1 at 1.65 and 3 at 1.73 Å) [VO₄ tetrahedron]", "O1": "1 V at 1.65 Å, 1 K at 2.60 Å and 3 Rb at 3.43 Å", "O2": "1 V at 1.73 Å, 1 Ho at 2.23 Å, 3 K (2 at 2.96 and 1 at 3.20 Å) and 1 Rb at 3.07 Å"}, "shortest_distances_of_other_pairs_Å": {"K–V": 3.37, "K–Ho": 3.71, "Rb–Ho": 3.81, "Rb–V": 3.9, "Ho–V": 3.93}, "lowest_mixture_of_other_formulas": [{"formula": "K3HoV2O8", "space_group": "P-3m1", "share_of_atoms": 0.667, "formation_energy_eV_per_atom": -2.812}, {"formula": "Rb3HoV2O8", "space_group": "P-3m1", "share_of_atoms": 0.333, "formation_energy_eV_per_atom": -2.808, "structure_is_from": "the Materials Project"}], "energy_above_that_mixture_meV_per_atom": -10}, "structure": {"cell": {"a": 5.922, "c": 7.615}, "sites": [["Rb", "1a", 0, 0, 0], ["K", "2d", "1/3", "2/3", 0.3113], ["Ho", "1b", 0, 0, 0.5], ["V", "2d", "1/3", "2/3", 0.754], ["O", "2d", "1/3", "2/3", 0.9705], ["O", "6i", 0.1751, 0.8249, 0.6737]], "relaxed_in": "r²SCAN", "before_relaxation": {"source": "a calculated one from the Materials Project", "space_group": "P-3m1", "cell": {"a": 6.016, "c": 7.813}, "sites": [["Rb", "1a", 0, 0, 0], ["K", "2d", "1/3", "2/3", 0.2974], ["Ho", "1b", 0, 0, 0.5], ["V", "2d", "1/3", "2/3", 0.7481], ["O", "2d", "1/3", "2/3", 0.964], ["O", "6i", 0.1739, 0.8261, 0.6699]]}}, "notes_on_the_results": {"notes": ["Through its 6 O, Ho shares corners with 6 V. Through its 4 O, V shares corners with 3 Ho. That count leaves out Rb and K.", "The formation energy is relative to bcc Rb, bcc K, hcp Ho (taken without spin, though weak 5d moments would lower that metal by about 20 meV per atom in r²SCAN with 4f frozen), bcc V and O₂ molecules.", "No moments survive from a start with parallel spins.", "The band gap is indirect, from M to Γ. The least direct gap lies at a point near k = (0.06, 0, 0.11). Here k is in the reciprocal axes of the conventional cell."]}, "run_times": {"relaxation_and_ground_state": ["The learned potential PET-OMat, first guess at the structure, which DFT may not use (14 atoms): 7 s on 4 vCPUs (Intel Xeon).", "Our DFT code, r²SCAN single point, 2 runs (14 atoms): 16 s (36 k-points, spin-polarised) and 19 s (240 k-points) on 4 vCPUs (Intel Xeon).", "Our DFT code, r²SCAN relaxation (14 atoms, 36 k-points, 6 steps): 18 s on 4 vCPUs (Intel Xeon).", "Our DFT code, r²SCAN single point with band energies, 2 runs (14 atoms, 48 k-points): 10 s (bands at 38 k-points) and 13 s (bands at 25 k-points) on 4 vCPUs (Intel Xeon).", "Together these used 5.5 vCPU-minutes."]}}